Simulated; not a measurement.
{"formula": "La2Pt3AgSn4", "space_group": "P-4m2", "property": "orbital make-up of the electronic states", "method": {"name": "r²SCAN, with Löwdin's projections of the states", "program": "our DFT code", "known_error": "In our tests on 61 crystals, our DFT code and VASP agreed within 0.05 eV on a centre and 1 point on a share nine times in ten, but another choice of orbitals often changes a share by 10 to 60% of itself, and typically moves a centre by 0.1 eV, or by 0.3 for an early metal's d and 0.7 for a metal's p."}, "notes": ["Our DFT code projects the states on free atoms' orbitals, made orthogonal by Löwdin's method, and our own script averages over energy, so counts and shares are approximate.", "A shell's centre is the mean energy of the middle 80% of its filled states, over all its element's atoms, and its marks are the means around their 10% and 90% points. Its count includes its share of the bonds, so a formally empty shell has one too.", "Energies are from the Fermi level, and states are counted down to −12 eV, or −17 for La 5d, Sn 5s and Sn 5p. A shell may have gaps between its marks, so its centre is a mean and needn't be a level. Weight in a distant band can pull a mark far out, and the centre too.", "Densities of states are of both spins, and are converged to about 5%, except beside narrow peaks and in dips. Those at the Fermi level are averaged over about 0.1 eV, so beside a steep edge they take in its tail.", "The rest of the states lies in shells that aren't named, such as most elements' outer s, or in no orbital, as between the atoms. Most metals' empty p shells aren't projected on, so their neighbours' counts and shares take in part of that weight.", "The d shell of La is wide enough to take in part of the neighbours' states, so its weight in the filled states and at the Fermi level can be too high.", "The f shell of La is empty in the free atom, so its count is mixed in from other states, and its weight in the filled states and at the Fermi level depends much on the projection.", "These states are calculated without spin–orbit coupling, which would split Pt 5d and Sn 5p."], "values": {"filled_shells": {"La 5d": {"electrons_per_atom": 2.1, "centre_eV": -2.3, "lower_mark_eV": -7.0, "upper_mark_eV": -0.3}, "La 4f": {"electrons_per_atom": 0.2, "centre_eV": -1.7, "lower_mark_eV": -4.9, "upper_mark_eV": -0.2}, "Pt 5d": {"electrons_per_atom": 9.0, "centre_eV": -3.56, "lower_mark_eV": -5.1, "upper_mark_eV": -1.9}, "Ag 4d": {"electrons_per_atom": 9.7, "centre_eV": -5.33, "lower_mark_eV": -5.9, "upper_mark_eV": -4.0}, "Sn 5s": {"electrons_per_atom": 1.4, "centre_eV": -7.9, "lower_mark_eV": -9.9, "upper_mark_eV": -2.6}, "Sn 5p": {"electrons_per_atom": 2.8, "centre_eV": -3.24, "lower_mark_eV": -6.3, "upper_mark_eV": -0.6}}, "states_at_the_fermi_level_per_eV_per_atom": 0.41, "mean_states_per_eV_per_atom_in_ranges_from_the_fermi_level": {"−1.5 to 0 eV": 0.56, "−0.3 to 0 eV": 0.45, "0 to 0.3 eV": 0.41, "0 to 1.5 eV": 0.37}, "shares_at_the_fermi_level_percent": {"Sn 5p": 33, "La 5d": 31, "Pt 5d": 16, "La 4f": 5, "Sn 5s": 4, "Ag 4d": 2, "the rest": 8}, "states_at_the_fermi_level_per_eV_per_atom_of_its_element": {"La 5d": 0.64, "La 4f": 0.11, "Pt 5d": 0.22, "Ag 4d": 0.066, "Sn 5s": 0.043, "Sn 5p": 0.34}}, "structure": {"cell": {"a": 4.612, "c": 10.837}, "sites": [["La", "2g", 0, 0.5, 0.2463], ["Pt", "1a", 0, 0, 0], ["Pt", "2g", 0, 0.5, 0.6254], ["Ag", "1b", 0.5, 0.5, 0], ["Sn", "1c", 0.5, 0.5, 0.5], ["Sn", "1d", 0, 0, 0.5], ["Sn", "2g", 0, 0.5, 0.8671]], "relaxed_in": "r²SCAN", "starting_structure": "a calculated one from the Alexandria database"}, "ground_state": {"method": "r²SCAN", "program": "our DFT code", "energy_above_hull_meV_per_atom": 18, "magnetic_order": "none"}, "notes_on_the_results": {"notes": ["Within 1.5 eV of the Fermi level the density of states, per eV and atom and averaged over about 0.1 eV, is highest (0.69) at −1.15 eV. Within 1.5 eV of the Fermi level it is lowest (0.31) at +1.05 eV."]}, "run_times": {"this_property": ["Our DFT code, r²SCAN single point with density of states (10 atoms, 256 k-points, 1,176-point k-mesh for the density of states): 34 s on 16 vCPUs (AMD EPYC)."]}}